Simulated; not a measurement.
{"formula": "NaOsO3", "space_group": "Pnma", "property": "magnetic ordering temperature, exchange couplings and magnons", "method": {"name": "r²SCAN linear response, with a classical Monte Carlo", "program": "The DFT code and UppASD 6.0.2", "known_error": "On insulators it came within a fifth of the measured ordering temperature for 10 of 16 in our first test, but within a quarter for only 3 of 11 in a second, where it gave 0.5 to 5 times the measured one."}, "notes": ["The spins are turned slightly, with all the electrons free to relax, and the energy is mapped on E = −Σ J e·e over pairs of unit vectors, so a positive J favours parallel spins.", "The magnons are from linear spin-wave theory without anisotropy.", "The response is on a k-mesh of 180 points, with 212 empty bands and a smearing of 0.05 eV.", "Moments on 4d and 5d elements, here Os, often shrink when they're turned far, which this model leaves out. Of the insulators on which we first tested this response against measurement, only one had such spins.", "The Curie–Weiss temperature is much rougher than an ordering temperature, and can have the wrong sign where couplings compete.", "A coupling's neighbours are the number of such pairs that an atom of its first site has, on average.", "With the same couplings, quantum spins S would have mean-field and Curie–Weiss temperatures (S + 1)/S times as large as these classical ones.", "The values leave out spin–orbit coupling.", "The remaining notes are on the crystal's structure and ground state.", "A real form can lie above another if it is made at high pressure or temperature. DFT can also misrank two forms, as r²SCAN puts rutile above anatase, and hcp Co above bcc.", "With spin–orbit coupling a gap in r²SCAN is usually too narrow, so it needn't be nearer the real one than the gap without.", "The magnetic orders were compared without spin–orbit coupling, which is strong on Os, and can change which is lowest.", "r²SCAN can choose the wrong magnetic order, or give one to a crystal that really has none."], "caution": "The crystal's structure or ground state is in some doubt; see the notes after the results.", "structure": {"cell": {"a": 5.376, "b": 7.562, "c": 5.314}, "sites": [["Na", "4c", 0.0387, 0.25, 0.491], ["Os", "4a", 0, 0, 0], ["O", "4c", 0.4869, 0.25, 0.5813], ["O", "8d", 0.2087, 0.5413, 0.7071]], "relaxed_in": "r²SCAN", "starting_structure": "a calculated one from the Materials Project"}, "values": {"neel_temperature_K": 686, "mean_field_temperature_K": 876, "curie_weiss_temperature_K": -626, "model_keeps_the_order": true, "magnon_bandwidth_meV": 228, "fastest_magnon_speed_km_per_s": 79, "mean_spins_with_what_they_induce_μB": {"Os": 2.14}, "chief_couplings": [{"pair": "Os–Os", "distance_Å": 3.78, "neighbours": 6, "spins": "opposed", "J_meV": -30.7}, {"pair": "Os–Os", "distance_Å": 5.31, "neighbours": 2, "spins": "parallel", "J_meV": 1.8}, {"pair": "Os–Os", "distance_Å": 5.35, "neighbours": 8, "spins": "parallel", "J_meV": 1.6}, {"pair": "Os–Os", "distance_Å": 7.56, "neighbours": 2, "spins": "parallel", "J_meV": 3.5}, {"pair": "Os–Os", "distance_Å": 7.56, "neighbours": 4, "spins": "parallel", "J_meV": 2.3}, {"pair": "Os–Os", "distance_Å": 8.45, "neighbours": 4, "spins": "opposed", "J_meV": -1.1}, {"pair": "Os–Os", "distance_Å": 8.45, "neighbours": 8, "spins": "opposed", "J_meV": -0.6}, {"pair": "Os–Os", "distance_Å": 8.45, "neighbours": 4, "spins": "opposed", "J_meV": -0.2}]}, "measured": ["The measured magnetic order is antiferromagnetic, in a G-type pattern (quoted by Calder et al., Nature Communications, 2015).", "The measured Néel temperature is 410 K (quoted by Shi et al., arXiv:1509.01849, 2015).", "A real order can be non-collinear, or repeat over a longer distance than any of the few arrangements that are calculated.", "Measured: Néel temperature 410 K (GdFeO3 type perovskite, coincides with metal-insulator transition)."], "ground_state": {"method": "r²SCAN", "program": "dft", "energy_above_hull_meV_per_atom": 7, "magnetic_order": "antiferromagnetic"}, "notes_on_the_results": {"notes": ["In this calculation it is an insulator.", "All of one atom's couplings add up to: Os +227 meV. In such a sum each counts as positive where it favours this order. The model fades them out between 7 and 14 Å, and each sum is of the faded ones, though the chief couplings are given whole. In the model, parallel spins lie 194 meV per spin above this order, with the structure held.", "In the model this order is stable against every small turn, so no spiral, canting or other order lies lower.", "The remaining notes are on the crystal's structure and ground state.", "The crystal lies 7 meV per atom above another structure of this formula, one from our own calculations in space group P2_1/m.", "Without a U, the gap in r²SCAN of a compound with moments on an open d shell can be several times too narrow."]}, "run_times": {"this_property": ["r²SCAN single point (20 atoms, 72 k-points, spin-polarised, light settings): 8 s on 16 vCPUs (AMD EPYC).", "r²SCAN single point with exchange couplings (20 atoms, 180 k-points, spin-polarised): 12 min on 16 vCPUs (AMD EPYC).", "UppASD, classical Heisenberg Monte Carlo temperature scan with the model's ground state and spin waves (4 spins and 404 couplings per cell, supercells of some thousands of spins): 29 s on 16 vCPUs (AMD EPYC).", "Together these used 3.4 vCPU-hours."]}}